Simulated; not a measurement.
{"title": "SiF₂ leaving (*O)(*Si)(*SiF)SiF, with its neighbour's F, on Si(100)-(2×1), with one F on each dimer atom", "sort": "elimination of a divalent product", "process": "chemical etching, by neutral molecules or atoms in a vacuum, with no ions, light or solvent", "equation": "(*O)(*Si)(*SiF)SiF → the surface without it + SiF₂(g)", "notation": "A star marks an atom that is bound to the rest of the solid, a dot a dangling bond, and (g) one molecule or atom in the gas.", "surface": "Si(100)-(2×1), with one F on each dimer atom. An O atom was put into one of the reacting atom's bonds to the solid.", "series": [{"series": "A surface atom takes its neighbour's end group and leaves with two (the surface: Si(100)-(2×1), with one F on each dimer atom; the site: 1; the atom's end groups: F; the atom's bonds to the solid: 3; the group that moves: F)", "what_changes": "the O atoms in its back bonds", "here": "1"}, {"series": "A surface atom takes its neighbour's end group and leaves with two (the surface: Si(100)-(2×1), with one X on each dimer atom; the site: 1; the atom's end groups: X; the atom's bonds to the solid: 3; the O atoms in its back bonds: 1; the group that moves: X)", "what_changes": "the halogen X", "here": "F"}], "method": {"slab": "The slab was cut from the bulk crystal, with 7 atomic layers and an H-capped back. The lowest 2 layers and their H are held. For this record DFT relaxed all but the 32 held atoms of the slab's 81 (Si₅₆H₁₆OF₈), in a periodic cell of 10.87 by 10.87 Å at 90° (1.18 nm²) that is 25 Å high. The cell's sides and the held atoms' places were set beforehand, with our DFT code, another plane-wave PAW code.", "dft": "Plane-wave PAW DFT in VASP 6.6.1, with a cutoff of 500 eV, a 2×2 mesh of k-points shifted from Γ by 0.5 and 0.5 of a step, Gaussian smearing of 0.01 eV and a dipole correction. Each gas is one molecule in a box, at the same cutoff. The PAW datasets are VASP's F_GW_new, H_GW, O_GW_new and Si, whose projectors are applied in real space on slabs. Structures were converged on r²SCAN+rVV10's own forces, to 0.03 eV/Å unless a doubt says otherwise, by our optimiser, in which a learned potential only chooses the next point. Each energy is then a single point from a fresh start, with its total moment held at a whole number. Where a closed shell on a slab had orbitals that polarise easily, or a narrow gap, a start with opposed moments was tried too, and a triplet if that won, if the gap was narrow or, in r²SCAN+rVV10, if one atom had filled and empty levels close together. A molecule with a small gap was tried at other total moments. Other methods began from r²SCAN+rVV10's moments, and on a slab kept an open shell's total. The lowest state is given, and that search can miss a lower one. The values in HSE06-D3(BJ), rev-vdW-DF2 and RPBE are such single points on r²SCAN+rVV10's structures, and not those methods' own minima or saddles. RPBE has no dispersion term, so can put a state that dispersion binds, as it does a large adsorbed molecule, far too high. Short launches in RPBE start each run, seed its spins, and print the charges of r²SCAN+rVV10's orbitals, which they then hold still. Their energies and forces, of which VASP can warn, aren't used. HSE06's exact exchange is on VASP's coarser grid (PRECFOCK = Fast), which by an estimate puts about 1% of such cases off by 0.02 to 0.05 eV, or over 10% of a small value.", "search": "Paths were searched with the potential PET-MAD (PET-MAD-S 1.6, learned from r²SCAN without spin), with D3(BJ) added. From 3 choices of reacting atoms it relaxed 288 poses with the bonds half made, tried to climb from 8 of them to saddles, and drove the bonds from 30 other starts, and found 23 paths, repeats included. The choices were of these sorts: directly; with the two other neighbours drawn together; with the giver drawn towards the vacancy. 2 of the lowest paths were then tried in DFT. A path, or another reaction altogether, may exist. Beside those counts, a second search from 23 new starts, with another learned potential, offered DFT two further paths. The lowest product was also sought by a second search, from new starts.", "zero_point_terms": "They are harmonic, from the vibrations of 12 atoms at and around the reacting bonds, with all the others held. DFT's are from central differences of 0.03 Å, which soften the turning of an X–H, so that a free H₂'s or HF's reads up to about 200i cm⁻¹. "}, "known_errors": ["Against seven measured activation energies of eliminations from silanes, halodisilanes and germanes in the gas, r²SCAN+rVV10 with zero-point terms was off by 0.18 eV on average (8%), and missed our mark on the changes between like reactions (0.28 eV off, or about 100% of their mean size). On those molecules ωB97M-V (7%) and CCSD(T) (5%) met our marks. Taking SiF₂, SiCl₂, GeCl₂ or GeBr₂ out of a whole dimer on a perfect (100) terrace needed about twice the energy that their measured desorption temperatures imply (2.1 eV or 93% more, for an assumed prefactor of 10¹⁴ per second), which missed our mark, so a real face probably loses them by another route. These checks, and any counts of repeated searches, are from calculations in our DFT code, another code. The quickest 26 of 28 steps that were searched afresh in both codes had the same sort of outcome, though in one a search found only a part of the path. Their r²SCAN+rVV10 barriers and other energies differed by a mean 0.018 eV (under 2%), and by at most 0.05 eV but for two reaction energies (0.13 and 0.28 eV), whose searches probably found different products. The other 2 weren't compared.", "In a random 44 steps with a whole barrier, a harder search from another seed moved that by a mean 0.04 eV (3%), and lowered no highest saddle by over 0.05 eV, but in two it found only a barrier 0.3 or 0.5 eV (5 or 48%) higher. Of eight with a partial or stray path, it lowered one by 1.05 eV (75% of those barriers' mean). Of 11 with no barrier, it gave a saddle in one. ", "Energies are electronic ones, extrapolated to no smearing, with no zero-point, thermal or entropy terms and no spin–orbit coupling. They hold for this slab and coverage, and the slab's size wasn't varied for this case."], "doubts": ["This takes an atom from a perfect terrace, and leaves its neighbour stranded beside the vacancy. On a real face that neighbour can move away, and atoms at steps and defects can leave first, which weren't calculated."], "reacting_bonds": {"mechanism_searched": "The reacting Si atom takes F from a neighbour to which it's bonded, and parts from all three of its neighbours.", "where_the_product's_search_began": "directly", "bonds_to_form": ["Si49–F76"], "bonds_to_break": ["Si52–F76", "Si49–Si41", "Si49–Si52", "Si49–O81"]}, "outcome": "No path for this step was found, so the barrier is unknown. The search ended thus: “The search hadn't ended after 232 DFT calculations.” The product is the lowest that a separate search with the potential found, relaxed by DFT.", "values": [{"quantity": "barrier", "definition": "No path was found.", "eV": null}, {"quantity": "reaction energy", "definition": "The energy of the products apart less that of the surface before the step. It's negative where the step releases energy. The surface after is the lowest of 2 relaxed forms.", "eV": {"r²SCAN+rVV10": 4.11, "HSE06-D3(BJ)": 4.18, "rev-vdW-DF2": 3.39, "RPBE": 2.96}, "agreement": "The slab's 3 methods with dispersion agree on the sign, and span 0.79 eV, or 19% of r²SCAN+rVV10's value. RPBE, without dispersion, has the same sign as r²SCAN+rVV10.", "zero_point_term_to_add_eV": {"r²SCAN+rVV10": -0.13}}], "states": {"about": "All of these are r²SCAN+rVV10's, unless a key names another method. An atom's number is its place in the cell, and a bonded neighbour is any atom within about 1.3 times the sum of the covalent radii, which at a saddle can be a mere contact. Energies count from the surface before the step, with any arriving gas far away. A slab's gap and edges are those of the whole thin slab at its k-points, surface states and underside included, so they aren't the material's own. Those points omit Γ, so they can overstate even the slab's gap, and serve only to compare states. Where a molecule has no bound empty level, its LUMO is a state of its box. The dipole is the whole cell's, and is positive where its positive end is on top. Bader's charges are left out where their basins were doubtful, and on a slab with covalent bonds between like atoms, where their signs can mislead. Hirshfeld's are on another scale, and are usually several times smaller. ", "in_order": [{"state": "the surface before the step", "is": "a minimum", "energy_eV": 0.0, "lengths_Å": {"Si49–F76": 3.33, "Si52–F76": 1.6, "Si49–Si41": 2.34, "Si49–Si52": 2.41, "Si49–O81": 1.63}, "bonded_neighbours_Å": {"Si41": "Si50 2.33, Si37 2.34, Si49 2.34, Si34 2.37", "Si49": "F73 1.59, O81 1.63, Si41 2.34, Si52 2.41", "Si52": "F76 1.60, Si44 2.35, Si43 2.37, Si49 2.41", "F76": "Si52 1.60", "O81": "Si49 1.63, Si48 1.66"}, "hirshfeld_charges_e": {"Si41": -0.02, "Si49": 0.33, "Si52": 0.19, "F76": -0.18, "O81": -0.29}, "gap_eV": {"r²SCAN+rVV10": 1.66, "HSE06-D3(BJ)": 2.1}, "band_edges_from_the_vacuum_eV": {"r²SCAN+rVV10": {"highest_filled": -6.86, "lowest_empty": -5.2}, "HSE06-D3(BJ)": {"highest_filled": -7.22, "lowest_empty": -5.11}}, "dipole_e_Å": -1.05, "angles_deg": {"Si49–O81–Si48": 131}}, {"state": "the surface after the step", "is": "a minimum", "bonded_neighbours_Å": {"Si41": "O81 1.69, Si37 2.36, Si34 2.37, Si50 2.45", "Si52": "Si43 2.35, Si44 2.35", "O81": "Si41 1.69, Si48 1.69"}, "hirshfeld_charges_e": {"Si41": 0.17, "Si52": 0.11, "O81": -0.3}, "gap_eV": {"r²SCAN+rVV10": 1.19, "HSE06-D3(BJ)": 1.7}, "band_edges_from_the_vacuum_eV": {"r²SCAN+rVV10": {"highest_filled": -6.49, "lowest_empty": -5.3}, "HSE06-D3(BJ)": {"highest_filled": -6.81, "lowest_empty": -5.12}}, "dipole_e_Å": -0.82, "other_bonds_since_the_reactants": "Si41–O81 formed"}, {"state": "the leaving gas", "is": "a molecule of SiF₂", "lengths_Å": {"Si49–F76": 1.6}, "bonded_neighbours_Å": {"Si49": "F76 1.60, F73 1.60", "F76": "Si49 1.60"}, "hirshfeld_charges_e": {"Si49": 0.41, "F76": -0.2}, "homo_lumo_gap_eV": {"r²SCAN+rVV10": 4.47, "HSE06-D3(BJ)": 5.39}}]}, "structures": {"about": "Positions in Å of the reacting groups and the atoms that hold them, with the vacuum along +z. The minima and saddles are r²SCAN+rVV10's. The slab is periodic in its plane, so two bonded atoms may be printed a cell apart.", "the surface before the step": "Si34 2.72 8.13 12.48; Si37 5.46 5.43 12.25; Si41 4.21 6.76 13.72; Si43 4.01 1.45 13.76; Si44 6.78 4.13 13.72; Si48 1.24 3.94 13.74; Si49 3.57 5.09 15.24; Si50 5.99 7.67 14.92; Si52 5.03 3.19 14.98; F73 3.71 5.59 16.74; F76 5.53 2.67 16.42; O81 2.00 4.76 14.97", "the surface after the step": "Si34 2.68 8.17 12.45; Si37 5.39 5.39 12.27; Si41 3.88 6.54 13.67; Si43 4.12 1.43 13.72; Si44 6.72 4.03 13.72; Si48 1.62 4.28 13.67; Si50 5.75 7.50 14.92; Si52 4.85 3.30 14.94; O81 2.73 5.42 14.22"}, "run_times": ["relaxations with the learned potential PET-MAD and D3(BJ) (81 atoms): 60 s on 8 vCPUs (AMD EPYC).", "r²SCAN+rVV10 relaxation in VASP, with the learned potential PET-MAD choosing the steps (81 atoms): 659 s on 16 vCPUs (AMD EPYC).", "r²SCAN+rVV10 single point in VASP, after a rough start in RPBE, 6 runs (78 to 81 atoms): 306 to 2,379 s each on 32 vCPUs (AMD EPYC).", "search for the step's paths with the learned potential PET-MAD and D3(BJ), 2 runs (81 atoms): 2,936 to 4,002 s each on 16 vCPUs (AMD EPYC, Intel Xeon).", "starts for a second search with the learned potential PET-MAD and D3(BJ), 2 runs (81 atoms): 189 to 300 s each on 8 vCPUs (AMD EPYC).", "searches for saddles and their ends with a learned potential, and not DFT, 2 runs (81 atoms): 80 to 94 s each on one shared H100.", "single points on a second search's paths with the learned potential PET-MAD and D3(BJ), 2 runs (81 atoms): 39 to 53 s each on 4 vCPUs (AMD EPYC).", "r²SCAN+rVV10 relaxation in VASP, with the learned potential PET-MAD choosing the steps, 4 runs (78 to 81 atoms): 267 to 1,631 s each on 32 vCPUs (AMD EPYC, Intel Xeon).", "r²SCAN+rVV10 search for saddles and their ends in VASP, with the learned potential PET-MAD choosing the steps, 2 runs (81 atoms): 86,643 to 86,721 s each on 32 vCPUs (AMD EPYC).", "search for the lowest product with the learned potential PET-MAD and D3(BJ) (81 atoms): 101 s on 16 vCPUs (Intel Xeon).", "first guesses at the step's saddles with the learned potential PET-MAD and D3(BJ) (81 atoms): 211 s on 16 vCPUs (Intel Xeon).", "relaxations with a learned potential, and not DFT (78 atoms): 6 s on one shared H100.", "checks of the proposed structures with the learned potential PET-MAD and D3(BJ) (81 atoms): 34 s on 8 vCPUs (AMD EPYC).", "r²SCAN+rVV10 relaxation of a molecule in VASP, with the learned potential PET-MAD choosing the steps (3 atoms): 80 s on 8 vCPUs (AMD EPYC).", "r²SCAN+rVV10 single point of a molecule in VASP, after a rough start in RPBE (3 atoms): 86 s on 8 vCPUs (AMD EPYC).", "rev-vdW-DF2 single point of a molecule in VASP, after a rough start in RPBE (3 atoms): 30 s on 8 vCPUs (AMD EPYC).", "RPBE single point of a molecule in VASP, after a rough start in RPBE (3 atoms): 17 s on 8 vCPUs (AMD EPYC).", "HSE06-D3(BJ) single point of a molecule in VASP, after a rough start in RPBE (3 atoms): 24 s on 8 vCPUs (Intel Xeon).", "rev-vdW-DF2 single point in VASP, after a rough start in RPBE, 2 runs (78 to 81 atoms): 194 to 313 s each on 16 vCPUs (AMD EPYC).", "RPBE single point in VASP, after a rough start in RPBE, 2 runs (78 to 81 atoms): 160 to 187 s each on 16 vCPUs (AMD EPYC).", "HSE06-D3(BJ) single point in VASP, after a rough start in RPBE, 2 runs (78 to 81 atoms): 516 to 764 s each on 32 vCPUs (AMD EPYC).", "r²SCAN+rVV10 force constants by finite differences in VASP, 2 runs (78 to 81 atoms): 3,050 to 7,342 s each on 32 vCPUs (AMD EPYC).", "r²SCAN+rVV10 force constants by finite differences in VASP (3 atoms): 310 s on 8 vCPUs (AMD EPYC)."]}